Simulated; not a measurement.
{"formula": "AgAsSe2", "space_group": "P3m1", "property": "Bader charges", "method": {"name": "r²SCAN+rVV10, with Bader's analysis of the density", "program": "our DFT code", "known_error": "In our tests on over 100 crystals, our DFT code's and VASP's mean charges of an element differed by 0.01 e in the median, and by about 0.3 e at most, in perchlorates, where our DFT code's match a calculation with all the electrons."}, "notes": ["Sites are numbered by element in the order of the structure's list, and are given only where an element's atoms differ by 0.05 e or more.", "A Bader charge is not an oxidation state: in a salt it's usually smaller, and in an alloy it also counts how the atoms share the space.", "Our own script averages the atoms' charges, and gives any maximum of the density on a bond between two like atoms of a non-metal or metalloid to those atoms.", "The remaining notes are on the crystal's structure and ground state.", "r²SCAN+rVV10 puts Cu's and Ag's filled d levels too high, so such a compound's gap is typically 0.6 to 1.1 eV too narrow, and can close."], "caution": "The crystal's structure or ground state is in some doubt; see the notes after the results.", "values": {"mean_charges_e": {"Ag": 0.35, "As": 0.51, "Se": -0.43}, "charges_of_unlike_sites_e": {"Se1": -0.36, "Se2": -0.49}, "mean_basin_volumes_Å3": {"Ag": 23.4, "As": 23.0, "Se": 29.9}}, "structure": {"cell": {"a": 4.473, "c": 6.129}, "sites": [["Ag", "1a", 0, 0, 0], ["As", "1b", "1/3", "2/3", 0.4946], ["Se", "1a", 0, 0, 0.5717], ["Se", "1b", "1/3", "2/3", 0.1124]], "relaxed_in": "r²SCAN+rVV10", "starting_structure": "a calculated one from the Alexandria database"}, "ground_state": {"method": "r²SCAN+rVV10", "program": "our DFT code", "energy_above_hull_meV_per_atom": 120, "magnetic_order": "none"}, "notes_on_the_results": {"notes": ["The remaining notes are on the crystal's structure and ground state.", "The crystal lies 120 meV per atom above another structure of this formula, one built by analogy with a form of AgAsS₂, in space group R-3.", "Another structure of this formula, a measured one (COD 1509200) in space group R-3m, lies 77 meV per atom below the crystal."]}, "run_times": {"this_property": ["Our DFT code, r²SCAN+rVV10 single point with Bader charges (4 atoms, 450 k-points): 19 s on 4 vCPUs (Intel Xeon)."]}}